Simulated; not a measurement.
{"formula": "AgGa0.633In0.367O2", "space_group": "R-3m", "property": "random alloy", "of": {"alloy": "AgGa1-xInxO2", "x": 0.367}, "method": {"name": "r²SCAN on a special quasirandom cell of 120 atoms, at 0 K and without the entropy of mixing; the gap is HSE06's without spin–orbit coupling, self-consistent on one k-point, plus what a dense mesh adds in the end members, and with degenerate band edges averaged", "program": "The DFT code, and icet 4.0 for the arrangement", "known_error": "In our tests on 80 compounds of Cu or Ag, HSE06 missed the measured gap by 0.35 eV on average, and was usually too narrow; in 15 alloys, mostly of tetrahedral semiconductors, its bowing was 0.2 eV off on average."}, "notes": ["The distances are means over each shared site's 6 nearest atoms.", "Our list of phases has no other structure of this formula, so none was compared.", "Coordinates of k are in the reciprocal axes of the conventional cell."], "structure": {"cell": {"a": 3.092, "c": 18.743}, "sites": [["Ag", "3a", 0, 0, 0], [{"Ga": 0.633, "In": 0.367}, "3b", 0, 0, 0.5], ["O", "6c", 0, 0, 0.1117]], "relaxed_in": "r²SCAN", "starting_structure": "one between the relaxed AgGaO2 and AgInO2, both begun in the structure of AgGaO2, which is a calculated one from the Open Quantum Materials Database"}, "values": {"band_gap_eV": 1.82, "band_gap_with_spin_orbit_eV": 1.81, "gap_type": "indirect", "valence_top_at": "zone-boundary point k = (0, 0.5, 1)", "conduction_bottom_at": "Γ", "least_direct_gap_at_the_points_calculated_eV": 2.99, "bowing_at_this_x_eV": 0.26, "end_members_gaps_in_this_structure_eV": {"AgGaO2": 2.02, "AgInO2": 1.62}, "mixing_energy_meV_per_atom": 20.2, "interaction_parameter_eV_per_shared_site": 0.349, "formation_energy_eV_per_atom": -1.337, "density_g_per_cm3": 7.26, "volume_Å3_per_atom": 12.93, "volume_above_vegards_law_percent": -0.1, "mean_nearest_neighbour_distances_Å": {"Ga–O": 2.01, "In–O": 2.16}}, "ground_state": {"method": "r²SCAN", "program": "dft", "energy_above_hull_meV_per_atom": 20}, "notes_on_the_results": {"notes": ["The structure is the supercell's average, in AgGaO2's symmetry, and the atoms lie up to 0.23 Å from its sites. A learned potential took the relaxation's first steps, and DFT finished it.", "The formation energy is relative to fcc Ag, α-Ga, tetragonal In and O₂ molecules."]}, "run_times": {"this_property": ["r²SCAN single point, 12 runs: from 2 s (4 atoms, 256 k-points, light settings) to 6 s (4 atoms, 240 k-points) on 4 vCPUs, summing to 53 s.", "r²SCAN relaxation, 2 runs (4 atoms): 5 s (256 k-points, 6 steps) and 7 s (432 k-points, 5 steps) on 4 vCPUs.", "r²SCAN relaxation (120 atoms, 2×2×2 k-mesh, 4 steps): 78 s on 16 vCPUs (AMD EPYC).", "r²SCAN single point with band energies, 6 runs (4 atoms): from 4 s (30 k-points, bands at 4 k-points) to 9 s (400 k-points, bands at 214 k-points) on 4 vCPUs (AMD EPYC), summing to 35 s.", "r²SCAN single point with band energies (120 atoms, 1 k-point, bands at 16 k-points): 1.7 min on 16 vCPUs (AMD EPYC).", "The learned potential PET-MAD, first guess at the structure, which DFT may not use (4 atoms): 13 s on 4 vCPUs (AMD EPYC).", "The learned potential PET-MAD, relaxations of the shaken end members, with the choice of their supercell (120 atoms): 59 s on 4 vCPUs (AMD EPYC).", "HSE06 single point with band energies, 4 runs (4 atoms, bands at 4 k-points): from 7 s (30 k-points) to 14 s (432 k-points) on 16 vCPUs (AMD EPYC), summing to 39 s.", "icet and the learned potential PET-MAD, search for a special quasirandom structure, and its relaxation to start DFT from (120 atoms): 65 s on 4 vCPUs (AMD EPYC).", "r²SCAN+SOC single point with band energies, 2 runs (4 atoms, 30 k-points, bands at 4 k-points): 6 s each on 4 vCPUs (AMD EPYC).", "HSE06 single point with unfolded bands (120 atoms, 1 k-point, bands at 4 k-points): 82 min on 16 vCPUs (AMD EPYC).", "Together these used 23 vCPU-hours.", "Its runs, timed or not, include those on its pure end members."]}}